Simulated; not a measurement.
{"formula": "C8H6Mn2O6S3", "space_group": "P2_1/m", "property": "Bader charges", "method": {"name": "r²SCAN+rVV10, with Bader's analysis of the density", "program": "our DFT code", "known_error": "In our tests on over 100 crystals, our DFT code's and VASP's mean charges of an element differed by 0.01 e in the median, and by about 0.3 e at most, in perchlorates, where our DFT code's match a calculation with all the electrons."}, "notes": ["Sites are numbered by element in the order of the structure's list, and are given only where an element's atoms differ by 0.05 e or more.", "A Bader charge is not an oxidation state: in a salt it's usually smaller, and in an alloy it also counts how the atoms share the space.", "Our own script averages the atoms' charges, and gives any maximum of the density on a bond between two like atoms of a non-metal or metalloid to those atoms.", "The remaining notes are on the crystal's structure and ground state.", "In a crystal of molecules, the gap in r²SCAN+rVV10 was typically 35 to 45% narrower than by G₀W₀ in our tests."], "values": {"mean_charges_e": {"Mn": 1.03, "H": 0.09, "C": 0.67, "O": -1.2, "S": -0.26}, "charges_of_unlike_sites_e": {"H1": 0.09, "H2": 0.13, "H3": 0.07, "C1": 0.97, "C2": 0.98, "C3": 0.94, "C4": -0.16, "C5": 0.92, "S1": -0.04, "S2": -0.37}, "mean_basin_volumes_Å3": {"Mn": 9.1, "H": 6.4, "C": 10.3, "O": 19.5, "S": 23.1}}, "structure": {"cell": {"a": 8.253, "b": 10.413, "c": 8.789, "beta": 113.69}, "sites": [["Mn", "2e", 0.1293, 0.25, 0.2537], ["Mn", "2e", 0.8229, 0.25, 0.8486], ["H", "4f", 0.2371, 0.5298, 0.8647], ["H", "4f", 0.2767, 0.6238, 0.713], ["H", "4f", 0.4343, 0.6243, 0.9247], ["C", "2e", 0.3639, 0.25, 0.3339], ["C", "2e", 0.8683, 0.25, 0.6659], ["C", "4f", 0.1423, 0.1232, 0.3937], ["C", "4f", 0.2944, 0.6182, 0.8422], ["C", "4f", 0.3363, 0.6257, 0.2317], ["O", "2e", 0.5162, 0.25, 0.3908], ["O", "2e", 0.9038, 0.25, 0.5524], ["O", "4f", 0.1589, 0.0397, 0.4845], ["O", "4f", 0.4408, 0.5456, 0.2835], ["S", "2e", 0.8201, 0.25, 0.1135], ["S", "4f", 0.0995, 0.1518, 0.0022]], "relaxed_in": "r²SCAN+rVV10", "starting_structure": "a measured one from the Crystallography Open Database"}, "ground_state": {"method": "r²SCAN+rVV10", "program": "our DFT code", "energy_above_hull_meV_per_atom": 307, "magnetic_order": "none"}, "notes_on_the_results": {"notes": ["The basins leave out 6% of the cell, where the density is under 0.001 electrons per bohr³.", "The remaining notes are on the crystal's structure and ground state.", "Its volume ends 6% smaller than in the measured structure from which it began. The calculation leaves out thermal and zero-point expansion."]}, "run_times": {"this_property": ["Our DFT code, r²SCAN+rVV10 single point with Bader charges (50 atoms, 60 k-points): 48 s on 16 vCPUs (Intel Xeon)."]}}